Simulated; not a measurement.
{"formula": "WNi6Rh", "space_group": "I4/mmm", "property": "relaxed structure and formation energy", "method": {"name": "r²SCAN", "program": "dft", "known_error": "On magnetic metals in our tests, it missed measured formation enthalpies by 0.08 eV per atom and volumes by 2% on average. Its competing phases and elements may have used any of our builds. Put on one zero, their energies agreed within 0.13 meV per atom in nine of ten, but about one magnetic run in fifty ended in another state."}, "notes": ["A learned potential took the relaxation's first steps, and DFT finished it. No distortion of lower symmetry was looked for, except any that an order of spins or orbitals brings, so the crystal may be unstable against one.", "The values with spin–orbit coupling rest on a further run, with no atom moved and the spins started along c. All the others leave it out.", "The hull is built from a list of measured and predicted phases of these elements, in the same method. Most of those were relaxed by a learned potential and then loosely by DFT, which in a few left the potential's cell as it was.", "In our tests the cohesive energies of 22 transition metals missed by 0.4 eV per atom on average, and a compound carries its elements' errors in proportion.", "The states at the Fermi level are averaged over about 0.1 eV.", "A label such as Ni1 counts that element's sites, in the structure's order.", "The formation energy is relative to bcc W, ferromagnetic fcc Ni and fcc Rh.", "Our list of phases has no other structure of this formula, so none was compared.", "r²SCAN can give a metal moments that are too large, or that the real one lacks, and can choose the wrong order."], "values": {"formation_energy_eV_per_atom": 0.003, "energy_above_hull_meV_per_atom": 79, "cohesive_energy_eV_per_atom": 5.16, "band_gap_eV": 0.0, "states_at_fermi_level_per_eV_per_atom": 1.01, "unenhanced_sommerfeld_coefficient_mJ_per_K2_per_mol_of_atoms": 2.39, "density_g_per_cm3": 11.48, "volume_Å3_per_atom": 11.56, "magnetic_order": "ferromagnetic", "kind_of_order_is_decided_in_this_method": true, "net_moment_μB_per_formula_unit": 2.28, "formation_energy_with_spin_orbit_eV_per_atom": 0.005, "band_gap_with_spin_orbit_eV": 0.0, "states_at_fermi_level_with_spin_orbit_per_eV_per_atom": 1.02, "dimensions_of_bonding": 3, "is_polar": false, "nearest_neighbours_Å": {"Ni–Ni": 2.45, "Ni–Rh": 2.57, "W–Ni": 2.57}, "neighbours": {"W": "8 Ni at 2.57 Å and 4 Rh at 2.58 Å [cuboctahedron]", "Ni1": "12 Ni (4 at 2.45, 4 at 2.49 and 4 at 2.58 Å) [cuboctahedron]", "Ni2": "8 Ni (2 at 2.45, 2 at 2.49 and 4 at 2.58 Å), 2 W at 2.57 Å and 2 Rh at 2.57 Å [cuboctahedron]", "Rh": "8 Ni at 2.57 Å and 4 W at 2.58 Å [cuboctahedron]"}, "shortest_distances_of_other_pairs_Å": {"W–W": 3.65, "Rh–Rh": 3.65}, "lowest_mixture_of_other_formulas": [{"formula": "Ni", "share_of_atoms": 0.438}, {"formula": "WNi4", "space_group": "I4/m", "share_of_atoms": 0.312, "formation_energy_eV_per_atom": -0.061, "structure_is_from": "the Materials Project"}, {"formula": "WNiRh2", "space_group": "Pmmn", "share_of_atoms": 0.25, "formation_energy_eV_per_atom": -0.228, "structure_is_from": "Alexandria"}], "energy_above_that_mixture_meV_per_atom": 79}, "structure": {"cell": {"a": 3.649, "c": 13.884}, "sites": [["W", "2a", 0, 0, 0], ["Ni", "4e", 0, 0, 0.2523], ["Ni", "8g", 0, 0.5, 0.1303], ["Rh", "2b", 0, 0, 0.5]], "relaxed_in": "r²SCAN", "before_relaxation": {"source": "a calculated one from the Alexandria database", "space_group": "I4/mmm", "cell": {"a": 3.69, "c": 14.047}, "sites": [["W", "2a", 0, 0, 0], ["Ni", "4e", 0, 0, 0.2518], ["Ni", "8g", 0, 0.5, 0.1296], ["Rh", "2b", 0, 0, 0.5]]}}, "run_times": {"relaxation_and_ground_state": ["The learned potential PET-OMat, first guess at the structure, which DFT may not use (8 atoms): 14 s on 4 vCPUs (AMD EPYC).", "r²SCAN single point, 12 runs: from 7 s (8 atoms, 100 k-points, spin-polarised) to 31 s (8 atoms, 1,024 k-points, spin-polarised) on 4 vCPUs (AMD EPYC), summing to 3.2 min.", "r²SCAN single point, 11 runs (spin-polarised): from 14 s (16 atoms, 200 k-points, light settings) to 68 s (32 atoms, 128 k-points, light settings) on 16 vCPUs (AMD EPYC), summing to 5.2 min.", "r²SCAN relaxation, 2 runs (spin-polarised): 12 s (8 atoms, 400 k-points, 6 steps) and 49 s (16 atoms, 512 k-points, 5 steps) on 16 vCPUs (AMD EPYC).", "r²SCAN single point, 7 runs (spin-polarised, light settings): from 1.9 min to 6.8 min (both of those: 8 atoms, 400 k-points) on 4 vCPUs (AMD EPYC), summing to 27 min.", "r²SCAN single point with band energies (8 atoms, 1,024 k-points, bands at 223 k-points, spin-polarised): 19 s on 16 vCPUs (AMD EPYC).", "r²SCAN single point with density of states (8 atoms, 243 k-points, 1,944-point k-mesh for the density of states, spin-polarised): 16 s on 16 vCPUs (AMD EPYC).", "r²SCAN+SOC single point with density of states (8 atoms, 243 k-points, 1,944-point k-mesh for the density of states): 24 s on 16 vCPUs (AMD EPYC).", "Together these used 3.9 vCPU-hours."]}}